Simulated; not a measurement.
{"formula": "MoBe12", "space_group": "I4/mmm", "property": "relaxed structure and formation energy", "method": {"name": "r²SCAN", "program": "dft", "known_error": "On alloys and other crystals with few anions or none in our tests, it missed measured formation enthalpies by 0.05 eV per atom and volumes by 1.5% on average. Its competing phases and elements may have used one too. Put on one zero, their energies agreed within 0.13 meV per atom in nine of ten, but about one magnetic run in fifty ended in another state."}, "notes": ["A learned potential took the relaxation's first steps, and DFT finished it. No distortion of lower symmetry was looked for, except any that an order of spins or orbitals brings, so the crystal may be unstable against one.", "The hull is built from a list of measured and predicted phases of these elements, in the same method. Most of those were relaxed by a learned potential and then loosely by DFT, which in a few left the potential's cell as it was.", "In our tests the cohesive energies of 22 transition metals missed by 0.4 eV per atom on average, and a compound carries its elements' errors in proportion.", "The states at the Fermi level are averaged over about 0.1 eV.", "A label such as Be1 counts that element's sites, in the structure's order.", "The formation energy is relative to bcc Mo and hcp Be.", "Our list of phases has no other structure of this formula, so none was compared."], "values": {"formation_energy_eV_per_atom": -0.131, "energy_above_hull_meV_per_atom": 0, "cohesive_energy_eV_per_atom": 4.07, "band_gap_eV": 0.0, "states_at_fermi_level_per_eV_per_atom": 0.12, "unenhanced_sommerfeld_coefficient_mJ_per_K2_per_mol_of_atoms": 0.29, "density_g_per_cm3": 3.11, "volume_Å3_per_atom": 8.39, "magnetic_order": "none", "dimensions_of_bonding": 3, "is_polar": false, "nearest_neighbours_Å": {"Be–Be": 2.1, "Mo–Be": 2.53}, "neighbours": {"Mo": "20 Be (4 at 2.53, 8 at 2.59 and 8 at 2.76 Å)", "Be1": "10 Be (6 at 2.10 and 4 at 2.21 Å) and 2 Mo at 2.76 Å [icosahedron]", "Be2": "13 Be at 2.16 to 2.59 Å and 1 Mo at 2.53 Å", "Be3": "10 Be at 2.10 to 2.35 Å and 2 Mo at 2.59 Å [distorted icosahedron]"}, "lowest_mixture_of_other_formulas": [{"formula": "Mo2Be17", "space_group": "R-3m", "share_of_atoms": 0.731, "formation_energy_eV_per_atom": -0.145, "structure_is_from": "Alexandria"}, {"formula": "Be", "share_of_atoms": 0.269}], "energy_above_that_mixture_meV_per_atom": -25}, "measured": ["Measured: band gap 0 eV (metallic, no gap).", "Measured: density 3.03 g/cm³ (theoretical density).", "Measured: density 3 g/cm³ (ceramic, 298 K)."], "structure": {"cell": {"a": 7.21, "c": 4.195}, "sites": [["Mo", "2a", 0, 0, 0], ["Be", "8f", 0.25, 0.25, 0.25], ["Be", "8i", 0.3505, 0, 0], ["Be", "8j", 0.2893, 0.5, 0]], "relaxed_in": "r²SCAN", "before_relaxation": {"source": "a calculated one from the Materials Project", "space_group": "I4/mmm", "cell": {"a": 7.216, "c": 4.203}, "sites": [["Mo", "2a", 0, 0, 0], ["Be", "8f", 0.25, 0.25, 0.25], ["Be", "8i", 0.3503, 0, 0], ["Be", "8j", 0.2891, 0.5, 0]]}}, "notes_on_the_results": {"notes": ["The relaxed crystal is itself among the listed phases, one from the Materials Project, and the Materials Project or the COD lists a sample in its space group.", "No lower state came from starting with parallel or opposed spins."]}, "run_times": {"relaxation_and_ground_state": ["r²SCAN single point, 6 runs (13 atoms): from 5 s (320 k-points, light settings) to 8 s (320 k-points, spin-polarised, light settings) on 4 vCPUs (AMD EPYC), summing to 42 s.", "r²SCAN single point, 3 runs (26 atoms, spin-polarised, light settings): from 6 s (160 k-points) to 9 s (180 k-points) on 16 vCPUs, summing to 22 s.", "r²SCAN relaxation (13 atoms, 360 k-points, 6 steps): 5 s on 16 vCPUs (AMD EPYC).", "r²SCAN single point with band energies (13 atoms, 384 k-points, bands at 195 k-points): 7 s on 16 vCPUs (AMD EPYC).", "Together these used 12 vCPU-minutes."]}}